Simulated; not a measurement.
{"formula": "AgBSe2", "space_group": "I-42d", "property": "shifts of the vibrations at Γ with pressure", "method": {"name": "harmonic modes at Γ, from force constants by perturbation theory in r²SCAN, in cells with 2% less and more volume, with the shape and atoms relaxed", "program": "The DFT code, with our own scripts for the modes and their slopes", "known_error": "In our tests on 14 insulators without moments, half of 62 measured slopes, all under 10 cm⁻¹ per GPa, were met within 0.4, and nine in ten within 1.1."}, "notes": ["A Grüneisen parameter is −d ln ν/d ln V, and a slope is that times the frequency over the bulk modulus, both at zero pressure and 0 K.", "Under 50 cm⁻¹ neither a Grüneisen parameter nor a slope counts as a value, since a small error in the forces can change them much.", "In our tests, two codes' Grüneisen parameters differed by up to 0.15 for lines above 170 cm⁻¹, and mostly by up to 0.4 for those from 90 to 150, and none under 90 was compared. For a line near 90 cm⁻¹ that pressure softens fast, they were −5.9 and −4.4.", "Polar modes are taken at their transverse frequencies.", "The remaining notes are on the crystal's structure and ground state.", "r²SCAN puts Cu's and Ag's filled d levels too high, so such a compound's gap is typically 0.6 to 1.1 eV too narrow, and can close."], "structure": {"cell": {"a": 5.79, "c": 9.119}, "sites": [["Ag", "4a", 0, 0, 0], ["B", "4b", 0, 0, 0.5], ["Se", "8d", 0.3302, 0.25, 0.125]], "relaxed_in": "r²SCAN", "starting_structure": "a calculated one from the Alexandria database"}, "values": {"highest_mode_slope_cm-1_per_GPa": 8.6, "highest_mode_gruneisen_parameter": 1.16, "least_gruneisen_parameter_of_modes_from_50_cm-1": 0.67, "modes": [{"frequency_cm-1": 27, "symmetry": "E", "allowed_in": "Raman and infrared", "gruneisen_parameter": null, "slope_cm-1_per_GPa": null, "kinetic_energy_and_motion": "Ag 66%, Se 33%"}, {"frequency_cm-1": 59, "symmetry": "B1", "allowed_in": "Raman", "gruneisen_parameter": 1.5, "slope_cm-1_per_GPa": 1.1, "kinetic_energy_and_motion": "Ag 97%"}, {"frequency_cm-1": 80, "symmetry": "B2", "allowed_in": "Raman and infrared", "gruneisen_parameter": 1.5, "slope_cm-1_per_GPa": 1.5, "kinetic_energy_and_motion": "Ag 57%, Se 37%"}, {"frequency_cm-1": 112, "symmetry": "E", "allowed_in": "Raman and infrared", "gruneisen_parameter": 2.0, "slope_cm-1_per_GPa": 2.9, "kinetic_energy_and_motion": "Ag 58%, Se 38%"}, {"frequency_cm-1": 159, "symmetry": "E", "allowed_in": "Raman and infrared", "gruneisen_parameter": 1.6, "slope_cm-1_per_GPa": 3.3, "kinetic_energy_and_motion": "Se 68%, Ag 31%"}, {"frequency_cm-1": 168, "symmetry": "A2", "allowed_in": "neither Raman nor infrared", "gruneisen_parameter": 0.8, "slope_cm-1_per_GPa": 1.7, "kinetic_energy_and_motion": "Se 100%"}, {"frequency_cm-1": 193, "symmetry": "B2", "allowed_in": "Raman and infrared", "gruneisen_parameter": 0.67, "slope_cm-1_per_GPa": 1.6, "kinetic_energy_and_motion": "Se 92%"}, {"frequency_cm-1": 201, "symmetry": "A1", "allowed_in": "Raman", "gruneisen_parameter": 1.17, "slope_cm-1_per_GPa": 3.0, "kinetic_energy_and_motion": "Se 100%"}, {"frequency_cm-1": 209, "symmetry": "E", "allowed_in": "Raman and infrared", "gruneisen_parameter": 0.89, "slope_cm-1_per_GPa": 2.4, "kinetic_energy_and_motion": "Se 90%"}, {"frequency_cm-1": 227, "symmetry": "B1", "allowed_in": "Raman", "gruneisen_parameter": 0.93, "slope_cm-1_per_GPa": 2.7, "kinetic_energy_and_motion": "Se 96%"}, {"frequency_cm-1": 246, "symmetry": "A2", "allowed_in": "neither Raman nor infrared", "gruneisen_parameter": 1.34, "slope_cm-1_per_GPa": 4.2, "kinetic_energy_and_motion": "Se 100%"}, {"frequency_cm-1": 444, "symmetry": "B2", "allowed_in": "Raman and infrared", "gruneisen_parameter": 1.96, "slope_cm-1_per_GPa": 11.2, "kinetic_energy_and_motion": "B 86%; stretches B–Se"}, {"frequency_cm-1": 491, "symmetry": "E", "allowed_in": "Raman and infrared", "gruneisen_parameter": 1.95, "slope_cm-1_per_GPa": 12.2, "kinetic_energy_and_motion": "B 93%; stretches B–Se"}, {"frequency_cm-1": 539, "symmetry": "B1", "allowed_in": "Raman", "gruneisen_parameter": 1.03, "slope_cm-1_per_GPa": 7.1, "kinetic_energy_and_motion": "B 99%; stretches B–Se"}, {"frequency_cm-1": 578, "symmetry": "E", "allowed_in": "Raman and infrared", "gruneisen_parameter": 1.16, "slope_cm-1_per_GPa": 8.6, "kinetic_energy_and_motion": "B 94%; stretches B–Se"}], "bulk_modulus_GPa": 78, "percent_change_of_axes_for_1_percent_of_volume": {"a": 0.2, "c": 0.61}}, "ground_state": {"method": "r²SCAN", "program": "dft", "energy_above_hull_meV_per_atom": 54, "magnetic_order": "none"}, "notes_on_the_results": {"notes": ["A separate calculation of its harmonic spectrum, by frozen waves, found no imaginary mode at its own wavevectors."]}, "run_times": {"this_property": ["r²SCAN relaxation in a fixed cell, 7 runs (8 atoms, 245 k-points): from 8 s to 14 s (both of those: 1 step) on 4 vCPUs (AMD EPYC), summing to 83 s.", "r²SCAN DFPT Γ-point phonons with their ground state, 3 runs (8 atoms, 5×5×5 k-mesh): 18 to 20 s each on 16 vCPUs (AMD EPYC), summing to 56 s.", "Together these used 20 vCPU-minutes."]}}